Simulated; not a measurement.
{"formula": "Zr6RuPd", "space_group": "I4/mmm", "property": "orbital make-up of the electronic states", "method": {"name": "r²SCAN, with Löwdin's projections of the states", "program": "our DFT code", "known_error": "In our tests on 61 crystals, our DFT code and VASP agreed within 0.05 eV on a centre and 1 point on a share nine times in ten, but another choice of orbitals often changes a share by 10 to 60% of itself, and typically moves a centre by 0.1 eV, or by 0.3 for an early metal's d and 0.7 for a metal's p."}, "notes": ["Our DFT code projects the states on free atoms' orbitals, made orthogonal by Löwdin's method, and our own script averages over energy, so counts and shares are approximate.", "A shell's centre is the mean energy of the middle 80% of its filled states, over all its element's atoms, and its marks are the means around their 10% and 90% points. Its count includes its share of the bonds, so a formally empty shell has one too.", "Energies are from the Fermi level, and states are counted down to −12 eV, or −17 for Zr 4d. A shell may have gaps between its marks, so its centre is a mean and needn't be a level. Weight in a distant band can pull a mark far out, and the centre too.", "Densities of states are of both spins, and are converged to about 5%, except beside narrow peaks and in dips. Those at the Fermi level are averaged over about 0.1 eV, so beside a steep edge they take in its tail.", "The rest of the states lies in shells that aren't named, such as most elements' outer s, or in no orbital, as between the atoms. Most metals' empty p shells aren't projected on, so their neighbours' counts and shares take in part of that weight."], "structure": {"cell": {"a": 4.681, "c": 14.931}, "sites": [["Zr", "4e", 0, 0, 0.2485], ["Zr", "8g", 0, 0.5, 0.1095], ["Ru", "2a", 0, 0, 0], ["Pd", "2b", 0, 0, 0.5]], "relaxed_in": "r²SCAN", "starting_structure": "a calculated one from the Alexandria database"}, "values": {"filled_shells": {"Zr 4d": {"electrons_per_atom": 3.1, "centre_eV": -1.56, "lower_mark_eV": -3.6, "upper_mark_eV": -0.3}, "Ru 4d": {"electrons_per_atom": 7.4, "centre_eV": -2.38, "lower_mark_eV": -3.7, "upper_mark_eV": -1.0}, "Pd 4d": {"electrons_per_atom": 9.2, "centre_eV": -3.89, "lower_mark_eV": -4.4, "upper_mark_eV": -2.0}}, "states_at_the_fermi_level_per_eV_per_atom": 1.0, "mean_states_per_eV_per_atom_in_ranges_from_the_fermi_level": {"−1.5 to 0 eV": 1.1, "−0.3 to 0 eV": 0.96, "0 to 0.3 eV": 0.91, "0 to 1.5 eV": 0.95}, "shares_at_the_fermi_level_percent": {"Zr 4d": 73, "Ru 4d": 7, "Pd 4d": 5, "the rest": 15}, "states_at_the_fermi_level_per_eV_per_atom_of_its_element": {"Zr 4d": 0.98, "Ru 4d": 0.58, "Pd 4d": 0.38}}, "ground_state": {"method": "r²SCAN", "program": "our DFT code", "energy_above_hull_meV_per_atom": 45, "magnetic_order": "none"}, "notes_on_the_results": {"notes": ["Within 1.5 eV of the Fermi level the density of states, per eV and atom and averaged over about 0.1 eV, is highest (1.43) at +1.15 eV. Within 1.5 eV of the Fermi level it is lowest (0.56) at +0.75 eV."]}, "run_times": {"this_property": ["Our DFT code, r²SCAN single point with density of states (8 atoms, 8×8×8 k-mesh, 15×15×15 k-mesh for the density of states): 20 s on 16 vCPUs (AMD EPYC)."]}}